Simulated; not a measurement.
{"formula": "CuBe", "space_group": "Pm-3m", "property": "orbital make-up of the electronic states", "method": {"name": "r²SCAN, with Löwdin's projections of the states", "program": "our DFT code", "known_error": "In our tests on 61 crystals, our DFT code and VASP agreed within 0.05 eV on a centre and 1 point on a share nine times in ten, but another choice of orbitals often changes a share by 10 to 60% of itself, and typically moves a centre by 0.1 eV, or by 0.3 for an early metal's d and 0.7 for a metal's p."}, "notes": ["Our DFT code projects the states on free atoms' orbitals, made orthogonal by Löwdin's method, and our own script averages over energy, so counts and shares are approximate.", "A shell's centre is the mean energy of the middle 80% of its filled states, over all its element's atoms, and its marks are the means around their 10% and 90% points. Its count includes its share of the bonds, so a formally empty shell has one too.", "Energies are from the Fermi level, and states are counted down to −12 eV. A shell may have gaps between its marks, so its centre is a mean and needn't be a level. Weight in a distant band can pull a mark far out, and the centre too.", "Densities of states are of both spins, and are converged to about 5%, except beside narrow peaks and in dips. Those at the Fermi level are averaged over about 0.1 eV, so beside a steep edge they take in its tail."], "caution": "Some of these results are doubtful; see the notes after them.", "structure": {"cell": {"a": 2.673}, "sites": [["Cu", "1a", 0, 0, 0], ["Be", "1b", 0.5, 0.5, 0.5]], "relaxed_in": "r²SCAN", "starting_structure": "a measured one from the Crystallography Open Database"}, "values": {"filled_shells": {"Cu 3d": {"electrons_per_atom": 9.6, "centre_eV": -3.89, "lower_mark_eV": -5.2, "upper_mark_eV": -2.7}}, "states_at_the_fermi_level_per_eV_per_atom": 0.23, "mean_states_per_eV_per_atom_in_ranges_from_the_fermi_level": {"−1.5 to 0 eV": 0.29, "−0.3 to 0 eV": 0.24, "0 to 0.3 eV": 0.23, "0 to 1.5 eV": 0.19}, "shares_at_the_fermi_level_percent": {"Cu 3d": 24, "the rest": 76}, "states_at_the_fermi_level_per_eV_per_atom_of_its_element": {"Cu 3d": 0.11}}, "ground_state": {"method": "r²SCAN", "program": "our DFT code", "energy_above_hull_meV_per_atom": 0, "magnetic_order": "none"}, "notes_on_the_results": {"notes": ["Within 1.5 eV of the Fermi level the density of states, per eV and atom and averaged over about 0.1 eV, is highest (0.40) at the lower end of that range. Within 1.5 eV of the Fermi level it is lowest (0.15) at the upper end of that range.", "The rest of the states lies in shells that aren't named, such as most elements' outer s, or in no orbital, as between the atoms. At the Fermi level it is so large that the named shells are a poor description. Most metals' empty p shells aren't projected on, so their neighbours' counts and shares take in part of that weight."]}, "run_times": {"this_property": ["Our DFT code, r²SCAN single point with density of states (2 atoms, 13×13×13 k-mesh, 24×24×24 k-mesh for the density of states): 4 s on 4 vCPUs (AMD EPYC)."]}}